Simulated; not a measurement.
{"material": "amorphous Si₃N₄", "defect": "I in place of N", "method": "These results are calculated by density functional theory, in the hybrid HSE06 unless a key names another functional. The film is modelled by 6 periodic cells, with no surface, which were chosen from 32 for a low energy, a wide gap and few dangling bonds. First learned NEP potentials quenched them from the melt at about 20 K/ps and a chosen density, with springs against gas molecules, and the learned PET-MAD-S 1.6 annealed those. r²SCAN then aged each by keeping whichever of over 100 local disturbances lowered it, and r²SCAN+rVV10 relaxed it to zero stress. Plain r²SCAN then relaxed its atoms once more. Each site is a random N atom of a cell. The film only relaxes about the defect, and isn't melted or annealed with it, so an impurity that was there during growth may be bonded otherwise. Our plane-wave PAW DFT code relaxed each charge at fixed volume and spin, first in r²SCAN (500 eV) from distorted starts and from the neighbouring charges' structures, and then in HSE06 (450 eV) from the best of those, at Γ. Spin–orbit coupling and zero-point motion are left out. Charged cells have Kumagai and Oba's correction, and vertical levels that of Gake et al., both in our own code, with the film's dielectric constants from perturbation theory in r²SCAN, at Γ in one to three of its cells.", "known_error": "In our tests, mostly on vacancies, H and main-group guests in oxides and nitrides, a site's thermodynamic level in HSE06 moved by 0.05 eV in VASP at the same structures (root mean square), by 0.2 in a cell four times as large, and by 0.2 with 60% more starts, which moved a mean of six sites by 0.1. Most hardly moved, and a few by 1 eV or more. Those starts moved HSE06's vertical levels by 0.4 eV, and formation energies in both HSE06 and r²SCAN by 0.2, apart from two sites in Si₃N₄. Where we compared them, HSE06's gaps of such cells lay from about 1.5 eV under measured ones (SiO₂ and AlN) to about 1 over (Nb₂O₅), so whether a level near an edge is in a real film's gap isn't settled.", "check_against_measurements": "We found no measured level of an identified defect in an amorphous nitride. In HSE06, eleven vertical levels in amorphous oxides were 0.9 eV from measured absorption, photoemission and detrapping energies (root mean square), which misses our bar of 0.6, though an absorption also has the attraction that these leave out. The error in a change was 1.2 eV, against 2.1 for predicting none. HSE06's thermodynamic levels in two silicate glasses failed against redox potentials in melts: under 80% of pairs were in order, and changes were worse than predicting none. A melt compensates each charge and these cells don't, and the errors follow the defect's charge, by about 1 eV for each unit.", "warnings": ["Some of these results are doubtful; see the notes after them."], "definitions": "A level is the Fermi level at which two relaxed charges are equal in energy, whatever barrier lies between them. A vertical level keeps the atoms of its first charge, and has no attraction between electron and hole. Each method's edges are its own highest filled and lowest empty levels of the same cell with nothing added. They can be tail states, and they and the film's own traps can lie on the miscoordinated atoms that a fast quench leaves. U is the level at which a charge gains an electron less that at which it loses one. It is given only at sites where every carrier is on or beside the defect, so its mean needn't be the difference of the mean levels. A carrier counts as spread if under about half of it lies in a sphere of 15 atoms' volume. So small a cell can't hold a shallow, hydrogen-like state. A state with no unpaired electron is spin-restricted. Each method has its own state of each charge, which is the lowest that it found, except that one with a spread carrier has to be 0.7 eV lower to count, and one with a carrier trapped elsewhere 0.5 eV. Charges that weren't tried can be lower, as the film itself can trap further carriers. A bond is any contact within 0.45 Å of the covalent radii's sum that no third atom bridges at over 80°. Formation energies have the Fermi level at the method's own valence edge, and exchange atoms with solid I₂ and N₂ molecules. They leave out what the glass itself gained, where undoing the defect shows a gain. An atom's spin or share is that in its Voronoi cell.", "charges_tried": ["+2", "+1", "0", "−1"], "site": "5 of 6", "place_angstrom": [0.35, 0.19, 3.72], "bonds_of_the_N_that_was_there_in_r2scan": "Si at 1.69, Si at 1.73, Si at 1.78 Å", "the_host_cells_atoms_by_number_of_bonds_in_r2scan": {"N": {"3": 62, "4": 2}, "Si": {"4": 46, "5": 2}}, "structure_before_relaxing_made_from_the_r2scan_host": {"lattice_angstrom": [[10.525, -0.231, 0.111], [-0.231, 10.888, -0.115], [0.111, -0.115, 10.634]], "positions_angstrom": {"N1": [6.14, 2.13, 5.63], "N2": [4.15, 8.65, 9.41], "N3": [0.0, 9.87, 6.11], "N4": [9.1, 1.1, 1.69], "N5": [2.66, 4.14, 2.03], "N6": [0.7, 3.73, 5.88], "N7": [0.6, 5.98, 2.21], "N8": [2.1, 9.37, 7.78], "N9": [10.3, 8.04, 4.06], "N10": [5.44, 8.87, 4.57], "N11": [0.12, 5.37, 7.87], "N12": [2.52, 6.54, 8.42], "N13": [10.25, 6.74, 10.46], "N14": [2.95, 8.1, 3.12], "N15": [2.86, 10.4, 5.28], "N16": [4.92, 2.4, 8.09], "N17": [0.61, 7.28, 6.35], "N18": [9.26, -0.08, 9.71], "N19": [9.66, 2.34, 9.97], "N20": [4.09, 3.38, 10.2], "N21": [3.01, 10.22, 1.38], "N22": [3.93, 6.18, 0.25], "N23": [1.98, 7.76, 0.43], "N24": [7.97, 9.68, 3.12], "N25": [8.22, 8.2, 5.68], "N26": [6.12, 10.61, 1.55], "N27": [1.26, 1.12, 6.49], "N28": [5.15, 4.62, 6.05], "N29": [10.47, 2.83, 3.38], "N30": [7.03, 5.16, 3.85], "N31": [1.1, 1.26, 0.99], "N32": [8.49, 5.02, 9.68], "N33": [3.44, 2.35, 5.84], "N34": [2.41, 1.85, 3.49], "N35": [1.78, 5.57, 4.56], "N36": [8.13, 8.81, 0.47], "N37": [6.83, 9.54, 8.66], "N38": [6.42, 5.4, 0.99], "N39": [5.69, 7.95, 1.97], "N40": [5.95, 7.3, 7.39], "N41": [8.55, 3.98, 1.61], "N42": [3.24, 7.78, 5.89], "N43": [8.38, 3.35, 5.62], "N44": [6.32, 7.19, 10.03], "N45": [8.67, 6.76, 2.26], "N46": [4.72, 10.14, 7.23], "N47": [7.15, 2.58, 10.06], "N48": [4.84, 0.74, 3.73], "N49": [4.03, 1.66, 1.36], "N50": [7.44, 1.88, 3.26], "N51": [3.21, 0.65, 9.47], "N52": [7.64, 5.71, 6.67], "N53": [7.04, 10.66, 5.75], "N54": [5.97, 4.81, 8.76], "N55": [2.23, 3.36, 8.13], "N56": [9.67, 5.49, 4.77], "N57": [7.55, 1.21, 7.78], "N58": [4.93, 3.42, 3.47], "N59": [4.44, 6.27, 3.86], "N60": [1.66, 4.91, 10.36], "N61": [8.75, 7.65, 8.43], "N62": [0.15, 9.09, 1.59], "N63": [9.34, 1.27, 5.51], "Si64": [6.0, 5.54, 7.22], "Si65": [1.6, 10.38, 6.49], "Si66": [8.34, 9.19, 9.41], "Si67": [9.95, 9.41, 3.14], "Si68": [3.11, 4.68, 0.42], "Si69": [2.07, 8.8, 1.75], "Si70": [3.39, 1.04, 4.69], "Si71": [2.76, 0.76, 0.57], "Si72": [5.68, 3.25, 9.38], "Si73": [6.94, 5.61, 9.91], "Si74": [6.44, 10.62, 7.35], "Si75": [1.4, 4.75, 3.05], "Si76": [4.68, 0.23, 2.08], "Si77": [8.56, 3.54, 10.53], "Si78": [7.62, 5.35, 2.2], "Si79": [7.73, 0.42, 2.46], "Si80": [8.31, 1.43, 9.26], "Si81": [0.03, 0.45, 5.46], "Si82": [3.52, 10.02, 8.53], "Si83": [10.05, 1.04, 0.24], "Si84": [0.92, 6.4, 0.55], "Si85": [4.72, 7.88, 3.34], "Si86": [3.43, 2.38, 8.95], "Si87": [5.4, 6.75, 0.8], "Si88": [5.9, 2.08, 3.99], "Si89": [7.67, 7.37, 7.05], "Si90": [4.92, 2.91, 6.47], "Si91": [7.75, 1.63, 6.09], "Si92": [7.14, 9.31, 4.81], "Si93": [3.21, 7.25, 9.87], "Si94": [9.61, 6.15, 8.97], "Si95": [9.91, 2.84, 5.18], "Si96": [3.59, 2.8, 2.58], "Si97": [9.41, 7.81, 1.01], "Si98": [4.15, 9.3, 5.74], "Si99": [8.1, 4.95, 5.23], "Si100": [0.47, 5.53, 5.91], "Si101": [5.34, 4.91, 4.3], "Si102": [8.87, 2.61, 2.54], "Si103": [2.08, 7.7, 7.17], "Si104": [0.91, 1.52, 2.78], "Si105": [9.96, 6.51, 3.39], "Si106": [2.89, 6.87, 4.43], "Si107": [6.92, 9.07, 1.65], "Si108": [1.61, 4.97, 8.63], "Si109": [10.02, 8.13, 5.72], "Si110": [5.72, 8.21, 8.82], "Si111": [1.89, 2.71, 6.55], "I112": [0.35, 0.19, 3.72]}}, "gap_in_hse06_ev": 4.1, "gap_in_r2scan_ev": 3.12, "levels": [{"charges": "+2/+1", "above_valence_edge_in_hse06_ev": 2.5, "below_conduction_edge_in_hse06_ev": 1.6, "above_valence_edge_in_r2scan_ev": 1.71, "notes_on_hse06": ["Here the spin changes on the atoms beside the I, and hardly on the I itself."]}, {"charges": "+1/0", "above_valence_edge_in_hse06_ev": 0.79, "below_conduction_edge_in_hse06_ev": 3.31, "above_valence_edge_in_r2scan_ev": 0.19, "notes_on_hse06": ["Here the spin changes on the atoms beside the I, and hardly on the I itself."]}, {"charges": "0/−1", "above_valence_edge_in_hse06_ev": 3.02, "below_conduction_edge_in_hse06_ev": 1.09, "above_valence_edge_in_r2scan_ev": 2.26, "notes_on_hse06": ["Here a carrier lies mainly on the film's atoms beyond the defect's first neighbours at charge −1, in a trap that the film has anyway or that the defect made."]}, {"charges": "+2/0", "above_valence_edge_in_hse06_ev": 1.65, "below_conduction_edge_in_hse06_ev": 2.46, "above_valence_edge_in_r2scan_ev": 0.95}], "vertical_levels": [{"from_charge": "+1", "to_charge": "+2", "above_valence_edge_in_hse06_ev": 0.03, "below_conduction_edge_in_hse06_ev": 4.08}, {"from_charge": "+1", "to_charge": "0", "above_valence_edge_in_hse06_ev": 2.65, "below_conduction_edge_in_hse06_ev": 1.45}], "u_by_charge_in_hse06_ev": {"+1": -1.71}, "states_in_hse06": [{"charge": "+2", "unpaired_electrons": 0, "lowest_of_the_charges_tried_at_fermi_levels": "below 1.65 eV", "formation_energy_in_r2scan_ev": 3.09, "correction_included_in_hse06_ev": 1.4, "bonds_of_the_added_I": "Si at 2.44, Si at 2.49 Å", "unpaired_electrons_tried_in_either_method": [0], "starts": {"HSE06": 1, "r²SCAN": 8}, "largest_force_ev_per_angstrom": 0.028, "relaxed_positions_of_atoms_that_moved_over_0.15_angstrom": {"N3": [-0.13, 9.92, 6.53], "N6": [0.74, 3.76, 6.04], "N9": [10.27, 8.03, 4.24], "N11": [-0.12, 5.01, 8.1], "N17": [0.56, 7.11, 6.37], "N18": [9.79, -0.33, 9.43], "N19": [9.52, 2.29, 10.13], "N27": [1.39, 1.05, 7.17], "N29": [10.72, 3.06, 2.86], "N31": [1.2, 1.25, 0.83], "N32": [8.4, 5.04, 9.83], "N34": [2.53, 1.86, 3.35], "N35": [1.86, 5.49, 4.37], "N43": [8.47, 3.27, 6.07], "N47": [7.1, 2.73, 9.98], "N50": [7.62, 1.86, 3.38], "N53": [7.26, 10.78, 5.83], "N56": [9.68, 5.37, 4.67], "N57": [7.08, 1.18, 7.96], "N63": [9.46, 1.72, 7.65], "Si66": [8.45, 9.09, 9.35], "Si67": [9.77, 9.26, 3.22], "Si75": [1.34, 4.68, 2.85], "Si77": [8.47, 3.55, 10.66], "Si80": [8.22, 1.78, 9.02], "Si81": [-0.17, 0.47, 7.7], "Si91": [7.61, 1.7, 6.36], "Si94": [9.5, 6.07, 9.07], "Si95": [9.85, 3.35, 7.13], "Si96": [3.72, 2.83, 2.49], "Si99": [8.15, 4.81, 5.28], "Si100": [0.61, 5.48, 5.53], "Si102": [9.03, 2.63, 2.52], "Si104": [1.11, 1.86, 2.46], "Si109": [9.96, 8.16, 5.93], "I112": [-0.01, 0.7, 4.35]}}, {"charge": "+1", "unpaired_electrons": 1, "carriers": "on or beside the defect", "formation_energy_in_r2scan_ev": 4.8, "correction_included_in_hse06_ev": 0.51, "bonds_of_the_added_I": "Si at 2.49, Si at 2.50 Å", "atoms_with_most_spin": [{"atom": "Si67", "spin": 0.48, "from_the_added_atom_angstrom": 2.5, "bonds": "N at 1.66, N at 1.67, I at 2.50 Å"}, {"atom": "I112", "spin": 0.13}], "other_minima": [{"uncorrected_energy_over_this_in_hse06_ev": -0.08, "unpaired_electrons": 1, "carriers": "some trapped elsewhere in the film"}], "unpaired_electrons_tried_in_either_method": [1], "starts": {"HSE06": 2, "r²SCAN": 18}, "largest_force_ev_per_angstrom": 0.037, "relaxed_positions_of_atoms_that_moved_over_0.15_angstrom": {"N3": [-0.13, 9.91, 6.55], "N6": [0.72, 3.77, 6.07], "N8": [2.17, 9.26, 7.69], "N9": [10.41, 7.98, 4.3], "N11": [-0.14, 5.01, 8.14], "N17": [0.53, 7.08, 6.43], "N18": [9.77, -0.33, 9.46], "N19": [9.51, 2.29, 10.15], "N24": [7.65, 9.74, 3.15], "N26": [6.16, 10.75, 1.4], "N27": [1.39, 1.04, 7.21], "N29": [10.69, 3.05, 2.88], "N30": [7.08, 5.03, 3.94], "N32": [8.39, 5.04, 9.84], "N35": [1.85, 5.48, 4.38], "N38": [6.35, 5.46, 1.11], "N43": [8.45, 3.25, 6.1], "N47": [7.09, 2.74, 9.99], "N50": [7.58, 1.9, 3.37], "N53": [7.24, 10.77, 5.86], "N57": [7.08, 1.18, 7.97], "N62": [0.29, 9.0, 1.69], "N63": [9.48, 1.73, 7.7], "Si67": [10.97, 9.25, 3.39], "Si69": [2.23, 8.78, 1.67], "Si75": [1.31, 4.67, 2.86], "Si77": [8.46, 3.56, 10.68], "Si80": [8.22, 1.78, 9.04], "Si81": [-0.17, 0.47, 7.73], "Si91": [7.57, 1.69, 6.36], "Si94": [9.49, 6.08, 9.11], "Si95": [9.84, 3.35, 7.17], "Si99": [8.15, 4.8, 5.29], "Si100": [0.59, 5.48, 5.55], "Si104": [1.04, 1.82, 2.53], "Si109": [9.95, 8.16, 5.95], "Si111": [1.89, 2.64, 6.7], "I112": [-0.19, 0.72, 4.39]}}, {"charge": "0", "unpaired_electrons": 0, "carriers": "on or beside the defect", "lowest_of_the_charges_tried_at_fermi_levels": "above 1.65 eV and below 3.02 eV", "formation_energy_in_r2scan_ev": 4.99, "bonds_of_the_added_I": "Si at 2.44, Si at 2.59 Å", "shortest_new_or_shortened_unbridged_contacts_between_the_films_cations": ["Si67–Si69 at 2.26 Å"], "unpaired_electrons_tried_in_either_method": [0, 2], "starts": {"HSE06": 1, "r²SCAN": 31}, "largest_force_ev_per_angstrom": 0.032, "relaxed_positions_of_atoms_that_moved_over_0.15_angstrom": {"N3": [-0.11, 9.92, 6.5], "N6": [0.75, 3.8, 6.06], "N9": [10.47, 7.99, 4.18], "N10": [5.51, 8.91, 4.71], "N11": [-0.13, 5.02, 8.14], "N12": [2.36, 6.55, 8.47], "N14": [3.25, 8.06, 3.18], "N17": [0.56, 7.12, 6.4], "N18": [9.73, -0.32, 9.43], "N19": [9.54, 2.27, 10.13], "N21": [3.33, 10.25, 1.33], "N23": [1.99, 7.95, 0.51], "N24": [7.63, 9.76, 3.14], "N26": [6.23, 10.84, 1.38], "N27": [1.39, 1.07, 7.19], "N29": [10.74, 3.07, 2.88], "N30": [7.11, 4.96, 3.95], "N31": [1.23, 1.23, 0.87], "N32": [8.38, 5.02, 9.84], "N34": [2.55, 1.86, 3.36], "N35": [1.91, 5.51, 4.37], "N36": [7.95, 8.84, 0.37], "N38": [6.32, 5.43, 1.1], "N43": [8.49, 3.27, 6.09], "N49": [4.15, 1.73, 1.3], "N50": [7.65, 1.9, 3.41], "N53": [7.31, 10.78, 5.86], "N57": [7.08, 1.17, 7.99], "N59": [4.65, 6.25, 3.94], "N60": [1.64, 5.04, 10.45], "N62": [-0.34, 9.22, 1.51], "N63": [9.45, 1.72, 7.64], "Si67": [10.99, 9.09, 2.99], "Si69": [2.46, 8.88, 1.91], "Si71": [2.92, 0.72, 0.56], "Si75": [1.33, 4.72, 2.85], "Si76": [4.87, 0.35, 2.03], "Si77": [8.48, 3.53, 10.66], "Si80": [8.24, 1.73, 9.05], "Si81": [-0.17, 0.46, 7.69], "Si84": [0.89, 6.6, 0.59], "Si85": [4.95, 7.88, 3.46], "Si91": [7.66, 1.69, 6.39], "Si94": [9.48, 6.08, 9.11], "Si95": [9.87, 3.37, 7.16], "Si96": [3.71, 2.87, 2.51], "Si97": [9.17, 7.84, 1.05], "Si99": [8.19, 4.8, 5.28], "Si100": [0.63, 5.52, 5.52], "Si102": [9.04, 2.63, 2.53], "Si104": [1.09, 1.84, 2.52], "Si106": [3.05, 6.79, 4.38], "Si107": [6.85, 9.23, 1.63], "Si111": [1.91, 2.67, 6.7], "I112": [-0.02, 0.57, 4.28]}}, {"charge": "−1", "unpaired_electrons": 1, "carriers": "some trapped elsewhere in the film", "lowest_of_the_charges_tried_at_fermi_levels": "above 3.02 eV", "formation_energy_in_r2scan_ev": 7.25, "correction_included_in_hse06_ev": -0.19, "bonds_of_the_added_I": "Si at 2.45, Si at 2.59 Å", "shortest_new_or_shortened_unbridged_contacts_between_the_films_cations": ["Si67–Si69 at 2.26 Å"], "atoms_with_most_spin": [{"atom": "Si80", "spin": 0.28, "from_the_added_atom_angstrom": 5.3, "bonds": "N at 1.67, N at 1.79, N at 1.82, N at 1.88 Å"}, {"atom": "Si95", "spin": 0.23, "from_the_added_atom_angstrom": 4.2, "bonds": "N at 1.78, N at 1.79, N at 1.81, N at 1.96 Å"}], "other_minima": [{"uncorrected_energy_over_this_in_hse06_ev": 0.51, "unpaired_electrons": 1, "carriers": "on or beside the defect"}], "unpaired_electrons_tried_in_either_method": [1], "starts": {"HSE06": 3, "r²SCAN": 30}, "largest_force_ev_per_angstrom": 0.012, "relaxed_positions_of_atoms_that_moved_over_0.15_angstrom": {"N3": [-0.07, 9.89, 6.48], "N6": [0.68, 3.79, 6.12], "N9": [10.48, 7.98, 4.17], "N10": [5.51, 8.89, 4.71], "N11": [-0.11, 5.09, 8.15], "N14": [3.24, 8.04, 3.18], "N16": [4.79, 2.48, 8.07], "N17": [0.57, 7.11, 6.39], "N18": [9.84, -0.41, 9.43], "N19": [9.53, 2.25, 10.07], "N21": [3.32, 10.24, 1.33], "N23": [2.0, 7.95, 0.51], "N24": [7.62, 9.76, 3.13], "N26": [6.21, 10.83, 1.38], "N27": [1.41, 1.04, 7.22], "N29": [10.73, 3.06, 2.88], "N30": [7.1, 4.96, 3.93], "N31": [1.21, 1.23, 0.85], "N32": [8.39, 5.04, 9.86], "N34": [2.53, 1.85, 3.35], "N35": [1.89, 5.48, 4.39], "N36": [7.94, 8.84, 0.37], "N38": [6.31, 5.43, 1.1], "N43": [8.49, 3.22, 5.97], "N47": [7.06, 2.74, 10.03], "N50": [7.63, 1.89, 3.39], "N53": [7.28, 10.76, 5.85], "N55": [2.16, 3.38, 8.26], "N57": [7.06, 1.23, 7.95], "N59": [4.64, 6.24, 3.93], "N60": [1.63, 5.05, 10.45], "N62": [-0.35, 9.23, 1.52], "N63": [9.44, 1.57, 7.47], "Si67": [11.0, 9.1, 3.0], "Si69": [2.46, 8.88, 1.91], "Si75": [1.32, 4.71, 2.86], "Si76": [4.86, 0.35, 2.02], "Si77": [8.47, 3.52, 10.65], "Si80": [8.24, 2.0, 8.85], "Si81": [-0.16, 0.39, 7.69], "Si84": [0.89, 6.61, 0.6], "Si85": [4.93, 7.86, 3.45], "Si91": [7.67, 1.66, 6.33], "Si94": [9.5, 6.09, 9.13], "Si95": [9.73, 3.34, 7.23], "Si97": [9.17, 7.86, 1.06], "Si99": [8.19, 4.77, 5.26], "Si100": [0.61, 5.48, 5.55], "Si102": [9.03, 2.62, 2.52], "Si104": [1.07, 1.83, 2.5], "Si106": [3.04, 6.78, 4.38], "Si107": [6.84, 9.23, 1.62], "Si111": [1.86, 2.66, 6.71], "I112": [-0.03, 0.57, 4.28]}}], "notes_on_the_results": {"warnings": ["In Si₃N₄, in both HSE06 and r²SCAN, a longer search lowered a few sites of defects in place of N by 2 eV or more, as the network rebonded about them, so these formation energies are the least settled."]}}